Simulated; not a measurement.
{"formula": "Cu2CdSnSe4", "space_group": "I-42m", "property": "formation and cohesive energy", "units": {"formation energy": "eV per atom", "cohesive energy": "eV per atom"}, "notes": ["The measured volume is a single paper's, mostly at room temperature, and other papers' can differ from it by 1 or 2%.", "These energies are for 0 K, without zero-point motion, and without spin–orbit coupling unless their method names it.", "The starting structure is a measured one from the Crystallography Open Database, with 8 atoms in the primitive cell.", "A method without structure_from relaxed the crystal itself. Its time sums all of its runs on this crystal, with any search of magnetic orders. A method with structure_from starts from that ground state, whose runs its time leaves out, and so does one with relaxed_again_from, which then relaxes the crystal by its own method. Runs on elements and free atoms, which many crystals share, are mostly left out too. Machines differ, so like runs' times can differ severalfold. K-points are counted before symmetry."], "calculated": {"the local density approximation": [{"method": "LDA", "program": "our DFT code", "notes": ["Its PAW files were made for PBE, and in tests two programs' LDA formation energies typically differed by 0.01 eV per atom, and by 0.02 in oxides."], "values": {"formation energy": -0.325}, "volume_above_measured_percent": -4.3, "vCPU_hours": 0.24, "longest_run": "Our DFT code, LDA single point with band energies (8 atoms, 245 k-points, bands at 105 k-points): 40 s on 4 vCPUs (Intel Xeon)"}], "GGAs": [{"method": "AM05", "program": "VASP 6.6.1", "values": {"formation energy": -0.345}, "volume_above_measured_percent": -0.2}, {"method": "BLYP", "program": "our DFT code", "values": {"formation energy": -0.406}, "volume_above_measured_percent": 11.9, "vCPU_hours": 0.36, "longest_run": "Our DFT code, BLYP single point with band energies (8 atoms, 200 k-points, bands at 301 k-points): 44 s on 16 vCPUs (Intel Xeon)"}, {"method": "PBE", "program": "VASP 6.6.1", "values": {"formation energy": -0.372}, "volume_above_measured_percent": 4.7}, {"method": "PBE", "program": "our DFT code", "values": {"formation energy": -0.371}, "volume_above_measured_percent": 4.6, "vCPU_hours": 0.2, "longest_run": "Our DFT code, PBE relaxation (8 atoms, 200 k-points, 5 steps): 28 s on 4 vCPUs (Intel Xeon)"}, {"method": "PBEsol", "program": "our DFT code", "values": {"formation energy": -0.336}, "volume_above_measured_percent": -1.1, "vCPU_hours": 0.34, "longest_run": "Our DFT code, PBEsol relaxation (8 atoms, 200 k-points, 5 steps): 45 s on 4 vCPUs (Intel Xeon)"}, {"method": "PBEsol", "program": "VASP 6.6.1", "values": {"formation energy": -0.336}, "volume_above_measured_percent": -1.0}, {"method": "revPBE", "program": "our DFT code", "values": {"formation energy": -0.347}, "volume_above_measured_percent": 7.7, "vCPU_hours": 0.28, "longest_run": "Our DFT code, revPBE relaxation (8 atoms, 200 k-points, 5 steps): 51 s on 4 vCPUs (Intel Xeon)"}, {"method": "RPBE", "program": "our DFT code", "values": {"formation energy": -0.343}, "volume_above_measured_percent": 8.9, "vCPU_hours": 0.29, "longest_run": "Our DFT code, RPBE relaxation (8 atoms, 200 k-points, 5 steps): 51 s on 4 vCPUs (Intel Xeon)"}], "GGAs with dispersion forces": [{"method": "BEEF-vdW", "program": "VASP 6.6.1", "values": {"formation energy": -0.37}, "volume_above_measured_percent": 7.7}, {"method": "optB86b-vdW", "program": "VASP 6.6.1", "values": {"formation energy": -0.331}, "volume_above_measured_percent": 2.2}, {"method": "optB88-vdW", "program": "VASP 6.6.1", "values": {"formation energy": -0.361}, "volume_above_measured_percent": 4.3}, {"method": "PBE+D3", "program": "our DFT code", "values": {"formation energy": -0.304}, "volume_above_measured_percent": 0.2, "vCPU_hours": 0.25, "longest_run": "Our DFT code, PBE+D3 single point with band energies (8 atoms, 245 k-points, bands at 105 k-points): 42 s on 4 vCPUs (Intel Xeon)"}, {"method": "rev-vdW-DF2", "program": "VASP 6.6.1", "values": {"formation energy": -0.342}, "volume_above_measured_percent": 2.6}, {"method": "revPBE+D3", "program": "our DFT code", "values": {"formation energy": -0.247}, "volume_above_measured_percent": -1.4, "vCPU_hours": 0.31, "longest_run": "Our DFT code, revPBE+D3 single point with band energies (8 atoms, 245 k-points, bands at 336 k-points): 30 s on 16 vCPUs (Intel Xeon)"}, {"method": "rVV10", "program": "VASP 6.6.1", "values": {"formation energy": -0.335}, "volume_above_measured_percent": 6.5}, {"method": "vdW-DF-cx", "program": "VASP 6.6.1", "values": {"formation energy": -0.31}, "volume_above_measured_percent": 0.4}, {"method": "vdW-DF2", "program": "VASP 6.6.1", "values": {"formation energy": -0.389}, "volume_above_measured_percent": 15.4}, {"method": "vdW-DF3-opt2", "program": "VASP 6.6.1", "values": {"formation energy": -0.336}, "volume_above_measured_percent": 2.0}], "meta-GGAs": [{"method": "LAK", "program": "VASP 6.6.1", "values": {"formation energy": -0.486}, "volume_above_measured_percent": 7.2}, {"method": "MS2", "program": "VASP 6.6.1", "values": {"formation energy": -0.306}, "volume_above_measured_percent": 0.8}, {"method": "OFR2", "program": "VASP 6.6.1", "notes": ["In our tests this functional took one or more elements, which it isn't run on, to energies that seem too low by over 0.1 eV per atom. A compound could do the same."], "values": {"formation energy": -0.394}, "volume_above_measured_percent": -1.0}, {"method": "r²SCAN", "program": "our DFT code", "values": {"formation energy": -0.452, "cohesive energy": 3.23}, "volume_above_measured_percent": 1.2, "vCPU_hours": 0.39, "longest_run": "Our DFT code, r²SCAN single point with band energies (8 atoms, 245 k-points, bands at 105 k-points): 43 s on 4 vCPUs (Intel Xeon)"}, {"method": "r²SCAN", "program": "VASP 6.6.1", "values": {"formation energy": -0.454, "cohesive energy": 3.23}, "volume_above_measured_percent": 1.1}, {"method": "r²SCAN", "program": "ABINIT 10.8.3", "values": {"formation energy": -0.45}, "volume_above_measured_percent": 1.3}, {"method": "r²SCAN+D3", "program": "our DFT code", "values": {"formation energy": -0.429}, "volume_above_measured_percent": -0.6, "vCPU_hours": 0.29, "longest_run": "Our DFT code, r²SCAN+D3 single point (8 atoms, 200 k-points, spin-polarised, light settings): 29 s on 4 vCPUs (Intel Xeon)"}, {"method": "r²SCAN+D4", "program": "our DFT code", "values": {"formation energy": -0.44}, "volume_above_measured_percent": -0.1, "vCPU_hours": 0.39, "longest_run": "Our DFT code, r²SCAN+D4 relaxation (8 atoms, 200 k-points, 5 steps): 59 s on 4 vCPUs (Intel Xeon)"}, {"method": "r²SCAN+rVV10", "program": "our DFT code", "values": {"formation energy": -0.434, "cohesive energy": 3.42}, "volume_above_measured_percent": -0.3, "vCPU_hours": 0.47, "longest_run": "Our DFT code, r²SCAN+rVV10 single point (8 atoms, 200 k-points, spin-polarised, light settings): 32 s on 4 vCPUs (Intel Xeon)"}, {"method": "SCAN", "program": "VASP 6.6.1", "values": {"formation energy": -0.397}, "volume_above_measured_percent": 0.5}, {"method": "r²SCAN+rVV10, corrected for spin–orbit coupling", "program": "our DFT code", "structure_from": "r²SCAN+rVV10", "spin_orbit_shift_from": {"formation energy": "r²SCAN+rVV10+SOC in our DFT code"}, "values": {"formation energy": -0.432}, "vCPU_hours": 0.45, "longest_run": "Our DFT code, r²SCAN+rVV10+SOC single point with density of states (8 atoms, 5×5×5 k-mesh, 10×10×10 k-mesh for the density of states): 87 s on 16 vCPUs (Intel Xeon)"}, {"method": "r²SCAN, corrected for spin–orbit coupling", "program": "our DFT code", "structure_from": "r²SCAN", "spin_orbit_shift_from": {"formation energy": "r²SCAN+SOC in our DFT code"}, "values": {"formation energy": -0.449}, "vCPU_hours": 0.95, "longest_run": "Our DFT code, r²SCAN+SOC single point with density of states (8 atoms, 5×5×5 k-mesh, 10×10×10 k-mesh for the density of states): 2.6 min on 16 vCPUs (Intel Xeon)"}], "hybrid functionals": [{"method": "B3LYP", "program": "our DFT code", "values": {"formation energy": -0.514}, "volume_above_measured_percent": 8.0, "vCPU_hours": 3.5, "longest_run": "Our DFT code, B3LYP single point (8 atoms, 75 k-points): 2.4 min on 16 vCPUs (Intel Xeon)"}, {"method": "HSE06", "program": "our DFT code", "values": {"formation energy": -0.5}, "volume_above_measured_percent": 2.4, "vCPU_hours": 2.1, "longest_run": "Our DFT code, HSE06 single point (8 atoms, 75 k-points, spin-polarised): 1.9 min on 16 vCPUs (AMD EPYC)"}, {"method": "HSE06+D3", "program": "our DFT code", "values": {"formation energy": -0.446}, "volume_above_measured_percent": -2.5, "vCPU_hours": 2.7, "longest_run": "Our DFT code, HSE06+D3 single point (8 atoms, 75 k-points, spin-polarised): 1.9 min on 16 vCPUs (Intel Xeon)"}, {"method": "HSEsol", "program": "our DFT code", "values": {"formation energy": -0.491}, "volume_above_measured_percent": -1.4, "vCPU_hours": 3.4, "longest_run": "Our DFT code, HSEsol relaxation (8 atoms, 75 k-points, 5 steps): 2.8 min on 16 vCPUs (AMD EPYC)"}, {"method": "PBE0", "program": "our DFT code", "values": {"formation energy": -0.507}, "volume_above_measured_percent": 2.1, "vCPU_hours": 1.9, "longest_run": "Our DFT code, PBE0 single point (8 atoms, 75 k-points, spin-polarised): 1.9 min on 16 vCPUs (Intel Xeon)"}, {"method": "r²SCAN0", "program": "our DFT code", "values": {"formation energy": -0.57}, "volume_above_measured_percent": 0.7, "vCPU_hours": 2.1, "longest_run": "Our DFT code, r²SCAN0 single point (8 atoms, 75 k-points, spin-polarised): 2.8 min on 16 vCPUs (Intel Xeon)"}, {"method": "r²SCANh", "program": "our DFT code", "values": {"formation energy": -0.499}, "volume_above_measured_percent": 0.8, "vCPU_hours": 2.6, "longest_run": "Our DFT code, r²SCANh single point (8 atoms, 75 k-points): 2.0 min on 16 vCPUs (Intel Xeon)"}, {"method": "HSE06, corrected for spin–orbit coupling", "program": "our DFT code", "structure_from": "HSE06", "spin_orbit_shift_from": {"formation energy": "r²SCAN+SOC in our DFT code"}, "values": {"formation energy": -0.497}, "vCPU_hours": 2.3, "longest_run": "Our DFT code, HSE06+SOC single point with band energies (8 atoms, 75 k-points, bands at 3 k-points): 2.9 min on 32 vCPUs (AMD EPYC)"}]}, "without_a_value": [{"methods": ["revTPSS in VASP"], "why": "Our set-up doesn't run it."}, {"methods": ["r²SCAN-L in VASP"], "why": "Our set-up doesn't run it."}]}